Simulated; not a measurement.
{"formula": "Li3MnNp3Se8", "space_group": "R-3m", "property": "electric field gradients and quadrupole couplings", "method": {"name": "r²SCAN", "program": "dft", "known_error": "In our tests on 74 crystals, none a known magnet or with a U, 83 quadrupole couplings lay typically 10% from the measured ones, but small ones can be far off, and in four salts with nearly degenerate d orbitals Fe's Mössbauer splittings were mostly 1.6 to 3 times too large."}, "notes": ["The gradients are for atoms at rest. Vzz is the tensor's principal value of largest size. A coupling is the size of eQVzz/h, for the isotope's tabulated quadrupole moment Q (Stone, IAEA, INDC(NDS)-0833, 2021). A site's number counts its element's sites in the structure's order.", "Spin–orbit coupling is left out, which can move the gradients at and beside Np. In our tests it moved some heavy elements' by next to nothing, and Bi's in Bi₂Se₃ by over half.", "The gradients are those of the magnetic state, whose order, uneven filling of the orbitals or slight distortion can give a site a gradient or an asymmetry that the structure's symmetry forbids. Where it makes a site's atoms differ, the largest is given. An NQR line leaves out the hyperfine field of that order, which would split it.", "The remaining notes are on the crystal's structure and ground state.", "A partly filled 5f shell has several states in r²SCAN, and a calculation can end in one that is up to 0.1 eV per atom above the lowest, with another gap and another ranking of the magnetic orders.", "The ground state's moments on neptunium are the spins alone, without the orbital moments that spin–orbit coupling brings. The real moments on neptunium, and their order, may be quite different, or they may vanish.", "Without a U, r²SCAN can turn an insulating sulfide or selenide with moments into a metal, as r²SCAN did GaV₄S₈ in our tests, though most such metals had no gap in HSE06 either.", "r²SCAN can give a metal moments that are too large, or that the real one lacks, and can choose the wrong order."], "caution": "Some of these results are doubtful; see the notes after them.", "values": {"sites": {"Li": {"Vzz_1e21_V_per_m2": 0.03}, "Mn": {"Vzz_1e21_V_per_m2": 0.24, "asymmetry": 0.0, "Vzz_axis": "along c", "isotope": "55Mn", "quadrupole_coupling_size_MHz": 1.93, "highest_NQR_line_MHz": 0.58}, "Np": {"Vzz_1e21_V_per_m2": null}, "Se1": {"Vzz_1e21_V_per_m2": -0.24, "asymmetry": 0.0}, "Se2": {"Vzz_1e21_V_per_m2": 9.25, "asymmetry": 0.13}}}, "structure": {"cell": {"a": 8.157, "c": 19.245}, "sites": [["Li", "9d", 0.5, 0, 0.5], ["Mn", "3a", 0, 0, 0], ["Np", "9e", 0.5, 0, 0], ["Se", "6c", 0, 0, 0.247], ["Se", "18h", 0.1558, 0.8442, 0.0799]], "relaxed_in": "r²SCAN", "starting_structure": "a calculated one from the Alexandria database"}, "ground_state": {"method": "r²SCAN", "program": "dft", "energy_above_hull_meV_per_atom": 37, "magnetic_order": "ferromagnetic"}, "notes_on_the_results": {"notes": ["In 10²¹ V/m², Vzz comes out as +14.9 (asymmetry 0.85) at Np. That isn't given as a value, since the f shell may be partly filled, and this calculation can't be relied on for which of its orbitals are filled.", "By Löwdin's projections, Mn's d orbitals hold 5.32 electrons, and dxy + dx²−y² − (dxz + dyz)/2 − dz² is +0.03, with z along the axis of Vzz. These counts move charge from anions to cations, so they compare only between sites with like neighbours, and to about 0.03 electron. A positive imbalance makes Vzz more positive, but uneven p orbitals, which aren't counted, often outweigh it.", "At Li, Se1 and Se2, a coarser mesh of k-points may change the gradient by up to a quarter, or by 0.04 × 10²¹ V/m² where it is small.", "At Li the asymmetry comes out as 0.07, and 7Li's coupling and highest NQR line as 0.03 and 0.015 MHz. Only Vzz is given as a value, and it shows only that the gradient is near zero, since in a metal so small a one may be mostly the k-mesh's noise.", "Where the asymmetry is near 1, Vzz's sign and axis say little.", "The remaining notes are on the crystal's structure and ground state.", "The ground state's Fermi level lies about 0.5 eV below a gap of about 0.6 eV, with 2 holes between them for every 15 atoms. r²SCAN puts the filled 5f levels of neptunium too high and the empty ones too low, which can close a gap, and then makes its magnetic order unreliable."]}, "run_times": {"this_property": ["r²SCAN single point with electric field gradients, 2 runs (15 atoms, spin-polarised): 2.3 min (7×7×7 k-mesh) and 2.9 min (8×8×8 k-mesh) on 16 vCPUs (Intel Xeon).", "r²SCAN single point (15 atoms, 400 k-points, spin-polarised): 2.7 min on 16 vCPUs (Intel Xeon).", "Together these used 2.1 vCPU-hours."]}}